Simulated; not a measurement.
{"formula": "Ba4Sr15Mg", "space_group": "P4/mmm", "property": "magnetic ground state among collinear orders", "method": {"name": "r²SCAN", "program": "dft", "known_error": "On metals with no moment on V to Ni or in an f shell in our tests, it told rightly whether a magnet has a net moment or is an antiferromagnet in 4 of 7, gave moments to 7 of 18 that have no magnetic order, and made weak magnets' moments several times too large. Its competing phases and elements may have used any of our builds. Put on one zero, their energies agreed within 0.13 meV per atom in nine of ten, but about one magnetic run in fifty ended in another state."}, "notes": ["The moments are spins alone, and a site's is that within a sphere whose radius is about 0.4 of its atom's shortest bond."], "caution": "Some of these results are doubtful; see the notes after them.", "structure": {"cell": {"a": 5.907, "c": 32.333}, "sites": [["Ba", "2g", 0, 0, 0.1859], ["Ba", "2g", 0, 0, 0.3948], ["Sr", "1c", 0.5, 0.5, 0], ["Sr", "2e", 0, 0.5, 0.5], ["Sr", "2h", 0.5, 0.5, 0.1843], ["Sr", "2h", 0.5, 0.5, 0.3949], ["Sr", "4i", 0, 0.5, 0.0817], ["Sr", "4i", 0, 0.5, 0.2899], ["Mg", "1a", 0, 0, 0]], "relaxed_in": "r²SCAN", "starting_structure": "a calculated one from the Alexandria database"}, "values": {"magnetic_order": "antiferromagnetic", "kind_of_order_is_decided_in_this_method": true, "net_moment_μB_per_formula_unit": 0.0}, "ground_state": {"method": "r²SCAN", "program": "dft", "energy_above_hull_meV_per_atom": 26}, "notes_on_the_results": {"notes": ["By their coarse meshes of k-points, the list's energies can be several meV off.", "DFT often gives a metal weak moments that the real one lacks, so this one's may not be real.", "This is the lowest state found from ten collinear starts. The list's distances and energies, per Mg, are from rougher runs with fewer k-points, on the structure relaxed from parallel spins. With the two compared states relaxed and with the full k-points, this state lies 136 meV per Mg below parallel spins."]}}